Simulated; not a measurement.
{"formula": "Cs2Cu(SO4)2·6H2O", "space_group": "P2_1/c", "property": "effective masses", "method": {"name": "r²SCAN without spin–orbit coupling or phonons, as the bare bands' conductivity masses, averaged over each edge's carriers at 300 K", "program": "The DFT code and BoltzTraP2 26.3.1"}, "notes": ["A carrier's mass is the harmonic mean over directions.", "The distance to the next band is the least at one k-point, among the states within 0.1 eV of the edge.", "A density-of-states mass is that of one band with both spins which would hold as many carriers.", "The moments are held in their order, which a real crystal may have lost at 300 K. Another order, even of nearly the same energy, can halve or double a heavy mass.", "Values are capped at 50 mₑ. A heavier mass is only rough, and the interpolation's noise can make it far too light.", "The remaining notes are on the crystal's structure and ground state.", "r²SCAN can choose the wrong magnetic order, or give one to a crystal that really has none."], "caution": "Some of these results are doubtful; see the notes after them.", "values": {"electron_mass_mₑ": "over 50", "electron_masses_by_direction_mₑ": {"along a": "over 50", "along b": "over 50", "normal to the ab plane": "over 50"}, "electron_density_of_states_mass_mₑ": 15, "effective_density_of_conduction_states_at_300_K_per_cm3": 1.4e+21, "conduction_bottom_at": "Γ", "distance_to_the_next_conduction_band_of_its_spin_eV": 0.0, "distance_to_the_conduction_bottom_of_the_other_spin_eV": 3.13, "hole_mass_mₑ": "over 50", "hole_masses_by_direction_mₑ": {"at 4° from c": "over 50", "along b": "over 50", "at 4° from the normal to the bc plane": "over 50"}, "hole_density_of_states_mass_mₑ": 14, "effective_density_of_valence_states_at_300_K_per_cm3": 1.3e+21, "valence_top_at": "Γ", "distance_to_the_next_valence_band_of_its_spin_eV": 0.0, "distance_to_the_valence_top_of_the_other_spin_eV": 0.66}, "structure": {"cell": {"a": 6.277, "b": 12.739, "c": 9.449, "beta": 105.94}, "sites": [["Cs", "4e", 0.3556, 0.145, 0.6136], ["Cu", "2a", 0, 0, 0], ["H", "4e", 0.0153, 0.6854, 0.6787], ["H", "4e", 0.0772, 0.599, 0.7985], ["H", "4e", 0.0815, 0.1272, 0.2159], ["H", "4e", 0.3139, 0.0959, 0.1874], ["H", "4e", 0.3002, 0.637, 0.5345], ["H", "4e", 0.3236, 0.5628, 0.4067], ["S", "4e", 0.2609, 0.6456, 0.1237], ["O", "4e", 0.0095, 0.1115, 0.803], ["O", "4e", 0.0529, 0.676, 0.1599], ["O", "4e", 0.1564, 0.1112, 0.1396], ["O", "4e", 0.2108, 0.5804, 0.9897], ["O", "4e", 0.2851, 0.5633, 0.5012], ["O", "4e", 0.3833, 0.7412, 0.1033], ["O", "4e", 0.4024, 0.5835, 0.2487]], "relaxed_in": "r²SCAN", "starting_structure": "a measured one from the Crystallography Open Database"}, "ground_state": {"method": "r²SCAN", "program": "dft", "energy_above_hull_meV_per_atom": 0, "magnetic_order": "ferromagnetic", "kind_of_order_is_decided_in_this_method": false}, "notes_on_the_results": {"notes": ["Electrons, whose edge lies at Γ: 79 mₑ along a, 610 along b and 1100 normal to the ab plane, with a harmonic mean of 200. Their density-of-states mass, that of one band with both spins which would hold as many carriers as all their valleys do, is 14.9 mₑ. At the edge's own wavevector, the next band of its spin lies 0.02 eV higher. Among the states within 0.1 eV of the edge, that vertical distance falls to zero. The other spin's edge lies about 3.13 eV higher.", "Holes, whose edge lies at Γ: 85 mₑ at 4° from c, 220 along b and 1000 at 4° from the normal to the bc plane, with a harmonic mean of 170. Their density-of-states mass, that of one band with both spins which would hold as many carriers as all their valleys do, is 14.0 mₑ. At the edge's own wavevector, the next band of its spin lies 0.02 eV lower. Among the states within 0.1 eV of the edge, that vertical distance falls to zero. The other spin's edge lies about 0.66 eV lower.", "The gap of these bands, 1.53 eV, is well under HSE06's, 4.58, but HSE06 can overstate the gaps of such compounds, so either may be the nearer.", "The remaining notes are on the crystal's structure and ground state.", "Learned potentials relaxed some other structures of this formula and put them higher, and DFT didn't calculate them, so one may still be lower.", "The magnetic order is undecided, since the lowest states are too close to rank with confidence.", "Without a U, the gap in r²SCAN of a compound with moments on an open d shell can be several times too narrow."], "on_the_method": {"known_error": "We have no test on magnets or on bands as narrow as its electrons' and holes', whose masses depend strongly on the functional, and whose real carriers often hop as small polarons."}}, "run_times": {"this_property": ["r²SCAN single point with band energies, 5 runs (62 atoms, 72 k-points, spin-polarised): from 43 s (bands at 1 k-point) to 5.2 min (bands at 320 k-points) on 16 vCPUs, summing to 12 min.", "BoltzTraP2, band interpolation and Boltzmann transport (62 atoms, 4 bands, 32 irreducible k-points): 3 s on 4 vCPUs (AMD EPYC).", "Together these used 3.1 vCPU-hours."]}}